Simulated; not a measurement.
{"formula": "BaV2(P2O7)2", "space_group": "C2/c", "property": "effective masses", "method": {"name": "r²SCAN+U without spin–orbit coupling or phonons, as the bare bands' conductivity masses, averaged over each edge's carriers at 300 K", "program": "The DFT code and BoltzTraP2 26.3.1"}, "notes": ["A carrier's mass is the harmonic mean over directions.", "The distance to the next band is the least at one k-point, among the states within 0.1 eV of the edge.", "The masses are averaged over magnetic domains.", "A density-of-states mass is that of one band with both spins which would hold as many carriers.", "The moments are held in their order, which a real crystal may have lost at 300 K. Another order, even of nearly the same energy, can halve or double a heavy mass.", "Values are capped at 50 mₑ. A heavier mass is only rough, and the interpolation's noise can make it far too light.", "These masses can depend strongly on the U, and with the same U two codes differed by a quarter in one of our tests. Real carriers in such a crystal may hop as small polarons, which are left out.", "Coordinates of k are in the reciprocal axes of the conventional cell.", "The remaining notes are on the crystal's structure and ground state.", "A real form can lie above another if it is made at high pressure or temperature. DFT can also misrank two forms, as r²SCAN puts rutile above anatase, and hcp Co above bcc.", "In our tests on oxides, the gap in r²SCAN with a U missed measured ones by 0.5 eV on average, and was about as often too wide as too narrow.", "r²SCAN+U can choose the wrong magnetic order, or give one to a crystal that really has none."], "caution": "Some of these results are doubtful; see the notes after them.", "structure": {"cell": {"a": 10.663, "b": 10.467, "c": 9.731, "beta": 102.7}, "sites": [["Ba", "4c", 0.25, 0.25, 0], ["V", "4a", 0, 0, 0], ["V", "4e", 0, 0.4512, 0.25], ["P", "8f", 0.0603, 0.3107, 0.5568], ["P", "8f", 0.2192, 0.0436, 0.2999], ["O", "8f", 0.0232, 0.1741, 0.5819], ["O", "8f", 0.0328, 0.4006, 0.8915], ["O", "8f", 0.0669, 0.3342, 0.4054], ["O", "8f", 0.1294, 0.0831, 0.164], ["O", "8f", 0.153, 0.0085, 0.4175], ["O", "8f", 0.1828, 0.4407, 0.2098], ["O", "8f", 0.1999, 0.3264, 0.6561]], "relaxed_in": "r²SCAN+U (U = 1 eV on V)", "starting_structure": "a measured one from the Crystallography Open Database"}, "values": {"electron_mass_mₑ": 47, "electron_masses_by_direction_mₑ": {"along a": 31, "along b": 32, "normal to the ab plane": "over 50"}, "electron_density_of_states_mass_mₑ": 13, "effective_density_of_conduction_states_at_300_K_per_cm3": 1.1e+21, "conduction_bottom_at": "Γ", "distance_to_the_next_conduction_band_of_its_spin_eV": 0.19, "distance_to_the_conduction_bottom_of_the_other_spin_eV": 0.01, "hole_mass_mₑ": 14, "hole_masses_by_direction_mₑ": {"at 3° from c": 5.5, "at 3° from the normal to the bc plane": 38, "along b": "over 50"}, "hole_density_of_states_mass_mₑ": 8.6, "effective_density_of_valence_states_at_300_K_per_cm3": 6.3e+20, "valence_top_at": "zone-boundary point k = (0.5, 0.5, 0)", "distance_to_the_next_valence_band_of_its_spin_eV": 0.0, "distance_to_the_valence_top_of_the_other_spin_eV": 0.22}, "ground_state": {"method": "r²SCAN+U", "program": "dft", "energy_above_hull_meV_per_atom": 6, "magnetic_order": "ferrimagnetic"}, "notes_on_the_results": {"notes": ["Electrons, whose edge lies at Γ: 31.0 mₑ along a, 32.3 along b and 1300 normal to the ab plane, with a harmonic mean of 46.9. Their density-of-states mass, that of one band with both spins which would hold as many carriers as all their valleys do, is 12.7 mₑ. At the edge's own wavevector, the next band of its spin lies 0.26 eV higher. Among the states within 0.1 eV of the edge, that vertical distance falls to about 0.19 eV. The other spin's edge lies about 0.01 eV higher.", "The valence band comes within 0.02 eV of its top at Γ too.", "Holes, whose edge lies at the zone-boundary point k = (0.5, 0.5, 0): 5.52 mₑ at 3° from c, 37.9 at 3° from the normal to the bc plane and 140 along b, with a harmonic mean of 14.0. Their band comes within 0.02 eV of that edge at Γ, where the gap counts as direct. Their density-of-states mass, that of one band with both spins which would hold as many carriers as all their valleys do, is 8.58 mₑ. At the edge's own wavevector, the next band of its spin lies 0.25 eV lower. Among the states within 0.1 eV of the edge, that vertical distance falls to zero. The other spin's edge lies about 0.22 eV lower.", "The gap of these bands, 1.52 eV, is well under HSE06's, 3.20, but HSE06 can overstate the gaps of such compounds, so either may be the nearer.", "The remaining notes are on the crystal's structure and ground state.", "The crystal lies 6 meV per atom above another structure of this formula, one from the Materials Project in space group P-1."], "on_the_method": {"known_error": "We have no test on magnets or on bands as narrow as its electrons' and holes', whose masses depend strongly on the functional and the U, and whose real carriers often hop as small polarons."}}, "run_times": {"this_property": ["r²SCAN+U single point with band energies, 6 runs (42 atoms, 75 k-points, spin-polarised): from 72 s (bands at 1 k-point) to 3.6 min (bands at 320 k-points) on 16 vCPUs (AMD EPYC), summing to 15 min.", "BoltzTraP2, band interpolation and Boltzmann transport (42 atoms, 12 bands, 477 irreducible k-points): 7 s on 4 vCPUs (AMD EPYC).", "Together these used 4.1 vCPU-hours."]}}